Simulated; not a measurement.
{"formula": "SrCa8Sb6", "space_group": "R-3", "property": "Seebeck coefficient against doping and temperature", "of": {"carriers": "electrons"}, "method": {"name": "Boltzmann equation at a constant relaxation time, on HSE06's bands with spin–orbit coupling, as our own script fitted them to its levels and r²SCAN's", "program": "The DFT code and BoltzTraP2 26.3.1", "known_error": "In our only tests with gaps over 1 eV in r²SCAN, on three oxides and TiCoSb, whose gaps reach 2.2 eV, it fell short of all 14 measured coefficients, typically by a third."}, "notes": ["BoltzTraP2 interpolated the bands from 218 k-points that symmetry leaves distinct, and misses further points near the edges by about 2 meV.", "Each mass is that of one parabolic band with as many electrons and the same conductivity or Seebeck coefficient.", "The values without an axis are for grains of all orientations side by side.", "While one sign of carrier conducts, the coefficient depends on how the relaxation time changes with energy, and not on its length. The second set of values has scattering in proportion to the density of states, which in doped crystals missed measurements by more, nearly always falling short, and sometimes had the wrong sign.", "The highest power factor is sought among the dopings of 10¹⁷ to 10²¹ per cm³ that give the coefficient the carriers' own sign, and leave the Fermi level within 0.5 eV of the gap.", "Doping only moves the Fermi level in the static crystal's bands, which is crude at 10²¹ per cm³. Phonon drag and polarons are left out, and whether the crystal can be so doped or so heated isn't calculated.", "The remaining notes are on the crystal's structure and ground state.", "The gap in r²SCAN+rVV10 is typically 20 to 30% too narrow, by our tests."], "structure": {"cell": {"a": 8.846, "c": 22.796}, "sites": [["Sr", "3a", 0, 0, 0], ["Ca", "6c", 0, 0, 0.3331], ["Ca", "18f", 0.0011, 0.3322, 0.1151], ["Sb", "18f", 0.0009, 0.3378, 0.924]], "relaxed_in": "r²SCAN+rVV10", "starting_structure": "a calculated one from the Alexandria database"}, "values": {"net_doping_per_cm3": [1e+18, 1e+19, 1e+20, 1e+21], "seebeck_coefficient_microvolt_per_K": {"300 K": [-531, -335, -161, -44], "600 K": [-636, -438, -247, -86], "900 K": [-689, -492, -296, -118]}, "seebeck_coefficient_with_scattering_by_density_of_states_microvolt_per_K": {"300 K": [-461, -266, -93, -10], "600 K": [-559, -362, -173, -42], "900 K": [-620, -423, -230, -74]}, "seebeck_coefficient_by_axis_microvolt_per_K": {"a": {"300 K": [-528, -332, -156, -35], "600 K": [-626, -428, -237, -74], "900 K": [-678, -480, -285, -108]}, "c": {"300 K": [-541, -346, -174, -59], "600 K": [-658, -460, -269, -105], "900 K": [-711, -514, -318, -135]}}, "conductivity_over_relaxation_time_1e18_per_ohm_m_s": {"300 K": [0.048, 0.48, 4.5, 30], "600 K": [0.039, 0.39, 3.7, 27], "900 K": [0.031, 0.31, 3.0, 24]}, "conductivity_over_relaxation_time_by_axis_1e18_per_ohm_m_s": {"a": {"300 K": [0.053, 0.52, 4.9, 29], "600 K": [0.04, 0.4, 3.8, 25], "900 K": [0.031, 0.31, 3.0, 22]}, "c": {"300 K": [0.038, 0.38, 3.7, 33], "600 K": [0.035, 0.35, 3.5, 30], "900 K": [0.032, 0.32, 3.1, 28]}}, "undoped_seebeck_coefficient_microvolt_per_K": {"900 K": 122}, "undoped_seebeck_coefficient_with_scattering_by_density_of_states_microvolt_per_K": {"900 K": 605}, "undoped_seebeck_coefficient_by_axis_microvolt_per_K": {"a": {"900 K": -234}, "c": {"900 K": 424}}, "undoped_conductivity_over_relaxation_time_1e18_per_ohm_m_s": {"900 K": 0.00086}, "undoped_conductivity_over_relaxation_time_by_axis_1e18_per_ohm_m_s": {"a": {"900 K": 0.00059}, "c": {"900 K": 0.0014}}, "undoped_carriers_of_each_sign_per_cm3": {"900 K": 1.1e+16}, "fermi_level_above_the_conduction_band_bottom_eV": {"300 K": [-0.09, -0.03, 0.04, 0.19], "600 K": [-0.25, -0.13, -0.01, 0.18], "900 K": [-0.44, -0.26, -0.08, 0.15]}, "conductivity_mass_in_electron_masses": {"300 K": [0.59, 0.59, 0.63, 0.94], "600 K": [0.73, 0.73, 0.76, 1.1], "900 K": [0.9, 0.9, 0.93, 1.2]}, "seebeck_mass_in_electron_masses": {"300 K": [1.3, 1.4, 1.5, 1.5], "600 K": [1.5, 1.5, 1.5, 1.5], "900 K": [1.5, 1.5, 1.5, 1.5]}, "highest_power_factor_over_relaxation_time_1e10_W_per_m_K2_s": {"300 K": 12, "600 K": 27, "900 K": 38}, "doping_at_that_power_factor_per_cm3": {"300 K": 2e+20, "600 K": 3e+20, "900 K": 5e+20}, "seebeck_coefficient_at_that_power_factor_microvolt_per_K": {"300 K": -119, "600 K": -160, "900 K": -174}, "gap_of_these_bands_eV": 1.47}, "ground_state": {"method": "r²SCAN+rVV10", "program": "dft", "energy_above_hull_meV_per_atom": 25, "magnetic_order": "none"}, "notes_on_the_results": {"notes": ["The bands are r²SCAN's, corrected by a fit to HSE06's own levels at 34 k-points. Near the edges the fit misses a point that is left out of it by about 8 meV, on average.", "The bands have a gap of 1.47 eV, against a gap of 1.28 eV in r²SCAN with spin–orbit coupling.", "Within 0.3 eV of their bottom, the conduction bands have minima at the zone-boundary point k = (0, 0.5, 1) (3 valleys), at a point near k = (0, 0, 1.1) (2 valleys, 0.07 eV higher) and at the zone-boundary point k = (0, 0, 1.5) (one valley, 0.23 eV higher). Here k is in the reciprocal axes of the conventional cell. Valleys with a barrier of under 15 meV between them count as one.", "The undoped values hang on the gap, and the coefficient above all on the assumption that electrons and holes have the same relaxation time. At 900 K they hold only for a perfect crystal, since a real one's defects can outnumber so few carriers. At 300 and 600 K the gap is too wide for the sums to give them."]}, "run_times": {"this_property": ["r²SCAN single point, 2 runs (15 atoms): 9 s (25 k-points) and 18 s (98 k-points) on 4 vCPUs (AMD EPYC).", "r²SCAN single point with band energies, 2 runs (15 atoms, 25 k-points): 10 s (bands at 32 k-points) and 11 s (bands at 44 k-points) on 16 vCPUs (AMD EPYC).", "r²SCAN single point with band energies (15 atoms, 25 k-points, bands at 7 k-points): 12 s on 4 vCPUs (AMD EPYC).", "r²SCAN+SOC single point with band energies, 6 runs (15 atoms, 25 k-points): from 13 s (bands at 4 k-points) to 2.4 min (bands at 75 k-points) on 16 vCPUs (Intel Xeon), summing to 8.5 min.", "Gaussian-process model of a hybrid's correction to the bands, 3 runs: 1 to 2 s each on 4 vCPUs (AMD EPYC), summing to 5 s.", "HSE06+SOC single point with band energies, 3 runs (15 atoms, 2×2×2 k-mesh, light settings): from 3.0 min to 5.7 min (both of those: bands at 9 k-points) on 32 vCPUs (Intel Xeon), summing to 14 min.", "BoltzTraP2, band interpolation and Boltzmann transport (15 atoms, 14 bands, 218 irreducible k-points): 3 s on 4 vCPUs (AMD EPYC).", "BoltzTraP2, band interpolation and search for valleys (15 atoms, 14 bands, 218 irreducible k-points): 2 s on 4 vCPUs (AMD EPYC).", "Together these used 9.7 vCPU-hours."]}}